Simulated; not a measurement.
{"formula": "Mg3TiRh4", "space_group": "R-3m", "property": "electric field gradients and quadrupole couplings", "method": {"name": "r²SCAN", "program": "dft", "known_error": "In our tests on 74 crystals, 83 quadrupole couplings of various elements lay typically 10% from the measured ones, and within 25% four times in five, though small ones can be far off."}, "notes": ["The gradients are for atoms at rest. Vzz is the tensor's principal value of largest size. A coupling is the size of eQVzz/h, for the isotope's tabulated quadrupole moment Q (Stone, IAEA, INDC(NDS)-0833, 2021). A site's number counts its element's sites in the structure's order."], "caution": "Some of these results are doubtful; see the notes after them.", "values": {"sites": {"Mg1": {"Vzz_1e21_V_per_m2": -0.01}, "Mg2": {"Vzz_1e21_V_per_m2": 0.08, "asymmetry": 0.0, "isotope": "25Mg", "quadrupole_coupling_size_MHz": 0.369, "highest_NQR_line_MHz": 0.111}, "Ti": {"Vzz_1e21_V_per_m2": -0.26, "asymmetry": 0.0, "Vzz_axis": "along c (towards a neighbouring Rh)", "isotope": "49Ti", "quadrupole_coupling_size_MHz": 1.58, "highest_NQR_line_MHz": 0.339}, "Rh1": {"Vzz_1e21_V_per_m2": -2.17, "asymmetry": 0.0}, "Rh2": {"Vzz_1e21_V_per_m2": 4.55, "asymmetry": 0.0}}}, "structure": {"cell": {"a": 4.368, "c": 21.23}, "sites": [["Mg", "3a", 0, 0, 0], ["Mg", "6c", 0, 0, 0.2521], ["Ti", "3b", 0, 0, 0.5], ["Rh", "6c", 0, 0, 0.1273], ["Rh", "6c", 0, 0, 0.3788]], "relaxed_in": "r²SCAN", "starting_structure": "a calculated one from the Alexandria database"}, "ground_state": {"method": "r²SCAN", "program": "dft", "energy_above_hull_meV_per_atom": 3, "magnetic_order": "none"}, "notes_on_the_results": {"notes": ["At Ti, a coarser mesh of k-points changes the gradient by 7%.", "At Mg1, Mg2, Rh1 and Rh2, a coarser mesh of k-points may change the gradient by up to a quarter, or by 0.04 × 10²¹ V/m² where it is small.", "At Mg1 the asymmetry comes out as 0.00, and 25Mg's coupling and highest NQR line as 0.052 and 0.016 MHz. Only Vzz is given as a value, and it shows only that the gradient is near zero, since in a metal so small a one may be mostly the k-mesh's noise."]}, "run_times": {"this_property": ["r²SCAN single point with electric field gradients (8 atoms, 4,000 k-points): 17 s on 16 vCPUs (AMD EPYC).", "r²SCAN single point with electric field gradients (8 atoms, 1,728 k-points): 31 s on 4 vCPUs (AMD EPYC).", "Together these used 6.6 vCPU-minutes."]}}